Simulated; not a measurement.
{"formula": "Mg3HgSe4", "space_group": "P-43m", "property": "point defect", "of": {"defect": "interstitial Se"}, "method": {"name": "r²SCAN+rVV10 supercell at one k-point, searched from several starting structures in PBEsol, corrected for its size, and set against HSE06's band edges", "program": "VASP 6.6.1, with our DFT code for the band edges and the permittivity, and pydefect 0.10.1 for the correction"}, "notes": ["Charges from +4 to −2 were calculated, in a supercell of 48 atoms whose images lie 10.4 Å apart. There, at one mean-value k-point, away from Γ, VASP relaxed 23 defect structures with PBEsol, and then, with r²SCAN+rVV10, the best at each charge that the defect held. A relaxation stops, often at its first step in the second functional, once it is predicted to gain under 4 meV more in the first or 8 meV in the second, and that gain is counted. One that runs out of steps may have up to 50 meV left. The size correction (after Kumagai and Oba) uses a static permittivity of 9.2.", "The remaining notes are on the crystal's structure and ground state.", "The gap in r²SCAN+rVV10 is typically 20 to 30% too narrow, by our tests.", "With spin–orbit coupling a gap in r²SCAN+rVV10 is usually too narrow, so it needn't be nearer the real one than the gap without."], "caution": "Some of these results are doubtful; see the notes after them.", "values": {"host_band_gap_eV": 2.33, "stable_charges": [2, 1, 0], "transition_levels": [{"charges": "+2/+1", "above_valence_band_eV": 0.39, "below_conduction_band_eV": 1.95}, {"charges": "+1/0", "above_valence_band_eV": 0.53, "below_conduction_band_eV": 1.8}], "formation_energy_with_fermi_level_at_valence_band_top_eV": {"+4": 1.12, "+3": 0.92, "+2": 0.59, "+1": 0.97, "0": 1.5, "-1": 4.41, "-2": 6.81}, "formation_energy_with_fermi_level_in_mid_gap_eV": 1.5, "growth_for_these_energies": {"favours_the_defect": "most", "chemical_potentials_from_elements_at_0_K_eV": {"Se": -0.07}, "in_equilibrium_with": ["the phases into which the crystal would decompose, in its place", "solid MgSe from the Materials Project", "solid MgSe₂ from the Materials Project"]}, "opposite_growth": {"chemical_potentials_from_elements_at_0_K_eV": {"Se": -0.51}, "in_equilibrium_with": ["the phases into which the crystal would decompose, in its place", "elemental Hg", "solid HgSe from the Materials Project"], "adds_to_formation_energy_eV": 0.44}, "unpaired_electrons": {"+2": 0, "+1": 1, "0": 0}, "capture_of_a_carrier": {"charge_before": 1, "captures": "electron", "zero_phonon_line_eV": 1.8, "relaxation_energy_eV": 0.31, "mean_phonon_energy_meV": 27, "huang_rhys_factor": 11.5, "classical_barrier_to_nonradiative_capture_eV": 1.76, "emission_peak_if_radiative_eV": 1.49, "emission_width_at_300_K_eV": 0.31}}, "structure": {"cell": {"a": 5.979}, "sites": [["Mg", "3c", 0, 0.5, 0.5], ["Hg", "1a", 0, 0, 0], ["Se", "4e", 0.2575, 0.2575, 0.2575]], "relaxed_in": "r²SCAN+rVV10", "starting_structure": "a calculated one, made by putting other elements into a structure from the Materials Project or the Crystallography Open Database and relaxing it with the learned potential PET-OMat"}, "ground_state": {"method": "r²SCAN+rVV10", "program": "our DFT code", "energy_above_hull_meV_per_atom": 31, "magnetic_order": "none"}, "notes_on_the_results": {"notes": ["Aligned by the mean electrostatic potential, HSE06's valence-band top lies 0.31 eV below r²SCAN+rVV10's, and its conduction-band bottom 0.19 eV above r²SCAN+rVV10's, whose gap is 1.83 eV with the supercell's settings. These values leave out spin–orbit coupling, which narrows the ground state's gap by 0.12 eV. Unless it is said below, a deep level stays put while those edges move, so its depth changes by that edge's shift.", "At a charge of 0, it has 1 Se at 2.41 Å and 3 Mg at 2.50 to 2.71 Å, and one Se atom has moved 1.3 Å away from it. At a charge of +1, with one unpaired electron and 58% of the atoms' spin on two Se, it has 1 Se at 2.35 Å and 3 Mg at 2.61 to 2.75 Å, and one Se atom has moved 1.3 Å away from it. At a charge of +2, it has 3 Se at 2.55 to 2.60 Å and 3 Mg at 2.79 to 2.82 Å.", "At a charge of +4 it or the atoms near it can rearrange, but the best such structure that was found misses being stable by 0.54 eV where it comes nearest: it has 3 Se at 2.35 to 2.49 Å, and one Mg atom has moved 2.0 Å away from it.", "These energies put the crystal 31 meV per atom above its competing phases of other formulas, so it is taken as level with them, which narrows the chemical potentials' range or fixes them. From its element at 0 K, whatever else that would form, it costs 0.07 eV less.", "At a charge of +1 the defect can capture an electron from the conduction-band bottom, which frees 1.80 eV. The atoms then move, by 2.9 amu^½ Å in mass-weighted distance, and give 0.31 eV to phonons, so the emission peaks at 1.49 eV. Of that relaxation, 0.12 eV is the correction for the cell's size, mostly for the ions' polarisation beyond it. The motion and its forces are only those within the cell. By the forces that set off that motion, the phonons' mean energy is 27 meV, and so the Huang–Rhys factor is 11. That makes the band 0.22 eV wide at half its height in the cold, and 0.31 eV at 300 K. The two states' parabolas cross 1.8 eV up, which is the classical barrier to capture without light. Any error in HSE06's gap passes into these energies. Stiff modes rule the phonons' mean energy, so the Huang–Rhys factor is a lower bound. In our tests in GaN, this method's emission peaks were 0.15 to 0.9 eV too low.", "The size correction reaches 3.1 eV, so the energy at a charge of +4 and +3 is less sure. The charge +1 is stable by only 0.07 eV, which is within this method's error, so it may not be stable at all. Each charge's spin was chosen at a k-point that splits degenerate levels, and in PBEsol unless another came close there, so a higher one may be the true one. Only its likeliest places were calculated, so a lower one may have been missed. Only the nearest neighbours are listed, so longer bonds may be left out.", "Another form of this crystal is 1 meV per atom lower, so this one may be unstable to a distortion that this supercell can't hold."], "on_the_method": {"known_error": "This sort of defect wasn't checked systematically, but donors' levels deeper than 0.1 eV were 0.4 eV from measured ones on average, and anion vacancies' 0.6 eV; formation energies were 0.5 eV off for Schottky and Frenkel pairs, nearly all in halides, and a like calculation of neutral oxygen vacancies was 0.8 eV off."}}, "run_times": {"this_property": ["Our DFT code, r²SCAN single point, 2 runs (8 atoms): 7 s (54 k-points) and 8 s (256 k-points) on 4 vCPUs.", "Our DFT code, r²SCAN single point with band energies, 2 runs (8 atoms, 54 k-points): 6 s (bands at 2 k-points) and 9 s (bands at 19 k-points) on 4 vCPUs.", "Our DFT code, HSE06 single point (8 atoms, 54 k-points): 16 s on 16 vCPUs (AMD EPYC).", "Our DFT code, r²SCAN single point with band energies (8 atoms, 5×5×5 k-mesh, bands at 4 k-points): 8 s on 4 vCPUs (Intel Xeon 6975P-C).", "Our DFT code, r²SCAN DFPT Γ-point phonons, permittivity and Born charges with their ground state (8 atoms, 5×5×5 k-mesh, further k-points of its own for the field's response): 93 s on 4 vCPUs (Intel Xeon 6975P-C).", "pydefect, finite-size charge corrections, 25 runs: 2 to 3 s each on 4 vCPUs (AMD EPYC), summing to 66 s.", "Its runs, timed or not, include those on the perfect crystal, and any on an element, but not those behind its hull of competing phases."]}}